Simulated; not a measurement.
{"formula": "MgCrO4", "space_group": "Cmcm", "property": "electronic permittivity and Born charges", "method": {"name": "HSE06 perturbation theory, with the ions held, on the structure from r²SCAN", "program": "dft", "known_error": "In our tests of HSE06 on 19 crystals without moments, the electronic permittivity was typically 2% from the measured one, and at worst 35% too low."}, "notes": ["The indices and the reflectance, at normal incidence, hold well below the gap and above the vibrations, and the polarisability is by Clausius and Mossotti's relation. A single permittivity is a mean over directions, and the single index and the reflectance follow from the mean electronic permittivity. The principal indices are listed lowest first, and the birefringence is their spread.", "Tensors have x along a and y in the plane of a and b, and a Born tensor is that of the atom at its site's listed position, with a row for each direction of the field. An element's sites are numbered in the structure's order.", "The structure's stability wasn't tested in HSE06.", "The remaining notes are on the crystal's structure and ground state.", "In a chromate or an alkali metal's vanadate, the gap in r²SCAN can be too wide, as four were by 15 to 23% in our tests."], "structure": {"cell": {"a": 5.484, "b": 8.315, "c": 6.344}, "sites": [["Mg", "4a", 0, 0, 0], ["Cr", "4c", 0, 0.3587, 0.25], ["O", "8f", 0, 0.2467, 0.0438], ["O", "8g", 0.2478, 0.973, 0.25]], "relaxed_in": "r²SCAN", "starting_structure": "a calculated one from the Materials Project"}, "values": {"electronic_permittivity": 3.34, "refractive_index": 1.83, "principal_refractive_indices": [1.795, 1.807, 1.881], "birefringence": 0.086, "reflectance_below_the_gap": 0.086, "electronic_polarisability_Å3_per_formula_unit": 7.57, "electronic_permittivity_tensor": [[3.54, 0, 0], [0, 3.26, 0], [0, 0, 3.22]], "born_charges_e": [{"site": "Mg", "mean": 2.63, "tensor": [[3.04, 0, 0], [0, 2.66, -0.9], [0, 0.72, 2.19]]}, {"site": "Cr", "mean": 3.28, "tensor": [[3.49, 0, 0], [0, 3.17, 0], [0, 0, 3.19]]}, {"site": "O1", "mean": -1.28, "tensor": [[-0.55, 0, 0], [0, -1.52, -0.84], [0, -1.22, -1.75]]}, {"site": "O2", "mean": -1.68, "tensor": [[-2.72, 1.1, 0], [1.08, -1.39, 0], [0, 0, -0.94]]}]}, "ground_state": {"method": "r²SCAN", "program": "dft", "energy_above_hull_meV_per_atom": 0, "magnetic_order": "none"}, "run_times": {"this_property": ["HSE06 single point (12 atoms, 45 k-points): 27 s on 16 vCPUs (AMD EPYC).", "HSE06 DFPT permittivity and Born charges with their ground state (12 atoms, 45 k-points): 4.5 min on 16 vCPUs (AMD EPYC).", "Together these used 79 vCPU-minutes."]}}